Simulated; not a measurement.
{"formula": "Ag3AuSe2", "space_group": "R32", "property": "refractive index and optical absorption", "method": {"name": "r²SCAN by independent particles, moved to HSE06's gap, without excitons, local fields, phonons or spin–orbit coupling", "program": "dft", "known_error": "In our tests on 54 crystals with direct gaps over 1.2 eV, it missed the refractive index measured below the gap by 3% on average, while Abbe numbers were about a quarter too high, and absorption near the edge was often only half the measured."}, "notes": ["If p, d or f levels of Au form a band edge, spin–orbit coupling mixes them, which can shrink the spread between polarisations.", "The onsets share the error of HSE06's gap. In our tests on 80 compounds of Cu or Ag, HSE06 missed the measured gap by 0.35 eV on average, and was usually too narrow.", "The remaining notes are on the crystal's structure and ground state.", "r²SCAN puts Cu's and Ag's filled d levels too high, so such a compound's gap is typically 0.6 to 1.1 eV too narrow, and can close."], "caution": "Some of these results are doubtful; see the notes after them.", "values": {"refractive_index_at_long_wavelengths": 3.24, "electronic_permittivity": 10.5, "refractive_index_at_589_nm": 3.85, "refractive_index_at_589_nm_by_polarisation": {"across c": 3.6, "along c": 4.29}, "birefringence_at_long_wavelengths": 0.406, "birefringence_at_589_nm": 0.688, "abbe_number": null, "onset_of_direct_absorption_at_1_per_μm_eV": 1.22, "onset_above_band_gap_eV": 0.61, "onset_of_direct_absorption_at_10_per_μm_eV": 1.89, "direct_absorption_at_589_nm_per_μm": 15, "efficiency_of_an_ideal_solar_cell_0.5_μm_thick_by_direct_absorption_percent": 11.5}, "structure": {"cell": {"a": 7.378, "c": 8.516}, "sites": [["Ag", "9d", 0.7017, 0, 0], ["Au", "3b", 0, 0, 0.5], ["Se", "6c", 0, 0, 0.2092]], "relaxed_in": "r²SCAN", "starting_structure": "a calculated one from the Alexandria database"}, "ground_state": {"method": "r²SCAN", "program": "dft", "energy_above_hull_meV_per_atom": 34, "magnetic_order": "none"}, "notes_on_the_results": {"notes": ["Every transition is moved up by 0.50 eV, which makes the least direct gap 1.19 eV, as in HSE06. The band gap in HSE06 is 0.61 eV, and without phonons nothing is absorbed between the two.", "The transition across r²SCAN's least direct gap, at Γ, is allowed: its Kane energy 2|p|²/m is 1.42 eV, as a mean over polarisations (2.1 across c and 0.00 along c). That is summed over the 2 transitions within about 0.03 eV of the lowest.", "Some polarisation reaches 1 per μm at 1.20 eV, and at 1.43 eV all of them do, a spread of 0.23 eV. By axis, it is first reached at 1.20 eV across c and 1.43 eV along c.", "Up to 8 eV, the mean ε₂, smoothed by 0.1 eV, has peaks of 14 at 3.7 eV and 6.7 at 6.6 eV.", "Light of 589 nm lies above the direct gap, so the index there is the real part of a complex one, which we haven't tested and which can change fast with the wavelength. The mean index rises by 0.0202 from 656 to 486 nm, for an Abbe number of 141.0, which doesn't count, since the crystal absorbs at or near those wavelengths.", "Sunlight (AM1.5G) offers 61.8 mA/cm² above the band gap of 0.61 eV, of which a film 500 nm thick on a mirror, with no reflection at its front, absorbs 38.0 by direct transitions. With only the radiative loss of a perfect absorber with that gap, a film's efficiency would be 11.5%. With so indirect a gap a real film also absorbs with a phonon's help, as silicon does, and could be far more efficient.", "Spin–orbit coupling, which is left out, narrows the band gap by 0.08 eV, but hardly changes the least direct one.", "The remaining notes are on the crystal's structure and ground state.", "The crystal lies 34 meV per atom above another structure of this formula, a measured one (COD 9004898) in space group I4_132."]}, "run_times": {"this_property": ["HSE06 single point with band energies (6 atoms, 112 k-points, bands at 1 k-point): 14 s on 16 vCPUs (AMD EPYC).", "HSE06 single point (6 atoms, 112 k-points): 17 s on 16 vCPUs (AMD EPYC).", "r²SCAN single point with independent-particle optics (6 atoms, 256 k-points, 80 bands, k·p interpolation between the k-points): 52 s on 4 vCPUs (AMD EPYC).", "r²SCAN single point with independent-particle optics (6 atoms, 256 k-points, 1 k-point for the optics, 10 empty bands): 20 s on 4 vCPUs (AMD EPYC).", "Together these used 13 vCPU-minutes."]}}